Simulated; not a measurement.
{"material": "amorphous SiO₂/largely crystalline HfO₂ with an oxide layer of 75% Ac and 25% Pb", "family": "dipole layers between amorphous silica and largely crystalline hafnia", "design": {"dopant": "Pb", "codopant": "Ac", "share": 75}, "added_cations_1e14_per_cm2": {"Ac": 5.44, "Pb": 1.81}, "method": "Learned potentials made this structure. NEP89 quenched the two films, and PET-MAD relaxed them, and then, with every mass set to 25 u, melted the middle of the stack at 5000 K, held it at 3200 K for 4.5 ps, cooled it to 1400 K in 9 ps and then to 100 K, and relaxed it. r²SCAN at 500 eV (PAW, Γ point, dipole correction) then relaxed it for up to 12 steps, towards 0.12 eV/Å. Atoms tagged 0 stayed where the potentials put them, and those tagged 2 moved as one body. The undoped stacks' and crystalline oxides' values were calculated beforehand in the DFT code, with the same PAW files. A threshold shift is the vacuum step of a blank, which is the same stack with a layer of HfO₂, less this stack's.", "check_against_measurements": "This method missed its check: for six elements, differences between mean shifts were 0.32 V off, where 0.25 was allowed and predicting no change gives 0.44. That supports a large change's direction, and not its size. The other quantities are unchecked. No measured shift was compared for Ac. No measured shift was compared for Pb.", "limits": "There is no silicon channel, gate metal or fixed charge, and the layer was put at the interface by hand. The potentials have no explicit long-range electrostatics. PET-MAD's energies favour large dipoles more than r²SCAN's do, so it probably exaggerates differences between layers. The slab's free faces can set its gap. The melt's height is fixed by an assumed volume for each oxide, which the added thickness mostly repeats.", "note": "This is one small glass. Its step scatters from glass to glass by 0.6 to 1.2 V, depending on the layer, so only the mean of many is a prediction. A state's shares are as the DFT code divides it among the atoms, and another division would give other shares.", "zero_of_the_shifts": "The blank only adds HfO₂ to HfO₂, which should shift nothing, yet its vacuum step lies 0.26 ± 0.05 V from that of the stack with no layer, for an unknown cause. So the zero of these shifts is unsure by about that much, and those from the blank were mostly more negative than the measured ones.", "threshold_shift_of_all_cells_V": {"mean": -0.815, "standard_error": 0.072, "cells": 127, "mean_from_the_stack_with_no_layer": -0.549}, "r2SCAN": {"vacuum_step_hafnia_less_silica_eV": -1.159, "slab_gap_eV": 3.737, "highest_filled_state_shares": {"O": 0.75, "Si": 0.0, "Hf": 0.02, "Pb": 0.2, "Ac": 0.03}, "lowest_empty_state_shares": {"O": 0.39, "Si": 0.0, "Hf": 0.06, "Pb": 0.48, "Ac": 0.07}, "threshold_shift_V": -0.468, "largest_force_left_eV_per_angstrom": 0.085, "dopants": {"Ac": {"effective_coordination_number": 5.62, "oxygen_bond_angstrom": 2.531, "share_of_its_oxygens_on_Si": 0.35, "share_of_its_oxygens_on_Hf": 0.77}, "Pb": {"effective_coordination_number": 2.69, "oxygen_bond_angstrom": 2.282, "share_of_its_oxygens_on_Si": 0.0, "share_of_its_oxygens_on_Hf": 0.8}}, "Si_O_Si_bridges": 42, "oxygens_on_one_Si": 12, "O_O_bonds": 0}, "structure_from_the_learned_potentials": {"cell_angstrom": [10.5, 10.5, 30.0], "elements": "O O O Si O Si Si Si O O O O O O Si O Si Si O O O O O O Si O Si O O Si Si Si O Si O O O Si Si O O O O O O O O Si O O O Si O Si O O O O O O Si O Si O Si O Si O Si O Si O O O O O O O Hf O O O O O O Hf Hf Hf O Hf O Hf O O Hf O O O O O O O O O O Hf O O Hf O O O O Hf O Hf Hf O O O O Hf O Hf O O Hf O O O Hf Hf O O Hf Hf Hf Hf O Hf Hf O O Hf Pb O O O O Ac Pb O O O Ac O O Ac O O Ac Ac Ac", "tags": "1010001111111110011110001100010101011111001110111010111000000010011100001121121121221222111112221212112112221122111122222121122111112122222122211111111111111111111", "positions_angstrom": [[2.574, 7.539, 12.036], [4.009, 0.845, 5.795], [2.031, 0.607, 11.101], [4.506, 9.771, 5.91], [3.148, 3.468, 6.262], [2.521, 4.906, 6.858], [3.23, 5.043, 9.818], [9.297, 2.934, 9.303], [7.348, 9.971, 11.956], [9.224, 6.305, 14.295], [4.507, 9.838, 12.096], [9.869, 0.469, 11.664], [1.83, 5.543, 10.402], [9.443, 8.644, 12.843], [4.223, 1.062, 15.817], [4.399, 2.02, 8.155], [7.486, 9.611, 6.101], [4.557, 2.545, 9.647], [5.969, 7.78, 11.448], [4.582, 1.375, 10.726], [3.168, 2.342, 15.532], [7.993, 0.663, 5.96], [10.472, 0.589, 6.344], [8.596, 8.468, 5.687], [5.935, 9.408, 11.361], [7.086, 5.706, 10.139], [9.773, 7.464, 6.243], [3.448, 8.718, 5.198], [9.188, 4.302, 8.372], [3.556, 0.69, 11.755], [3.411, 1.947, 6.857], [6.928, 4.18, 10.652], [0.634, 7.739, 5.353], [0.633, 1.476, 11.321], [2.069, 1.305, 7.515], [3.362, 1.476, 13.109], [0.186, 6.425, 12.184], [8.934, 9.621, 11.654], [10.188, 7.334, 13.477], [8.345, 3.354, 10.604], [2.666, 6.396, 6.15], [0.243, 10.16, 8.74], [9.021, 8.888, 10.188], [3.327, 3.47, 10.168], [0.868, 7.72, 14.522], [9.349, 5.873, 6.17], [5.868, 9.842, 9.815], [1.414, 6.906, 11.186], [0.911, 7.944, 10.06], [8.902, 1.745, 8.238], [5.941, 3.363, 9.692], [9.834, 4.478, 6.884], [4.466, 5.814, 10.52], [5.671, 4.817, 13.585], [0.158, 2.41, 10.044], [1.863, 9.152, 7.039], [10.144, 7.732, 7.819], [6.03, 9.548, 5.328], [9.42, 3.087, 6.078], [0.948, 4.583, 7.032], [9.185, 1.55, 6.638], [3.348, 5.159, 8.216], [5.798, 6.683, 10.258], [7.209, 9.273, 7.664], [2.166, 7.961, 5.924], [6.848, 4.112, 14.512], [10.289, 8.654, 9.167], [6.406, 4.354, 12.164], [1.078, 0.036, 7.4], [4.611, 9.432, 7.507], [5.838, 8.989, 8.462], [5.655, 7.423, 8.85], [7.098, 2.835, 18.414], [5.422, 4.314, 16.674], [1.711, 4.197, 24.749], [9.929, 0.49, 18.551], [3.301, 9.276, 19.013], [4.15, 0.688, 24.799], [3.014, 7.46, 18.138], [8.403, 3.463, 20.597], [1.746, 2.45, 22.792], [3.797, 7.291, 16.338], [1.71, 0.697, 24.746], [6.963, 7.691, 24.75], [9.848, 5.797, 19.465], [5.588, 4.191, 23.276], [0.34, 4.194, 23.274], [8.256, 5.94, 24.374], [3.0, 7.033, 20.304], [9.647, 1.888, 20.055], [1.86, 5.653, 18.26], [2.522, 3.147, 13.821], [0.258, 7.342, 21.17], [4.153, 4.19, 24.8], [5.587, 0.689, 23.277], [9.401, 0.693, 24.802], [8.298, 7.989, 16.934], [1.748, 9.442, 22.792], [4.004, 1.154, 17.448], [9.404, 4.192, 24.799], [7.242, 5.853, 19.696], [5.671, 4.25, 21.222], [9.719, 2.445, 22.984], [4.626, 2.498, 19.667], [0.899, 3.866, 21.036], [8.254, 9.44, 24.375], [9.724, 9.445, 22.986], [4.471, 2.44, 22.986], [4.333, 0.42, 19.222], [0.251, 0.827, 21.237], [6.998, 5.942, 22.79], [9.722, 5.942, 22.98], [8.511, 8.451, 20.308], [6.942, 3.044, 16.255], [5.77, 7.778, 21.135], [2.79, 2.776, 21.042], [8.253, 2.442, 24.376], [4.473, 9.439, 22.984], [6.999, 9.436, 22.793], [6.962, 4.194, 24.746], [1.712, 7.69, 24.743], [6.901, 9.544, 20.657], [1.749, 5.938, 22.787], [1.413, 5.737, 20.306], [2.48, 1.213, 19.944], [4.473, 5.94, 22.983], [0.337, 0.695, 23.276], [5.776, 1.553, 15.662], [8.824, 2.458, 15.597], [5.502, 0.643, 21.122], [4.906, 6.044, 20.455], [6.543, 2.507, 20.513], [9.404, 7.69, 24.796], [7.941, 0.865, 20.441], [0.34, 7.691, 23.271], [5.591, 7.689, 23.276], [3.004, 5.939, 24.372], [3.003, 2.441, 24.375], [4.153, 7.689, 24.8], [8.671, 6.616, 20.894], [3.004, 9.438, 24.374], [6.996, 2.44, 22.793], [6.96, 0.69, 24.746], [8.438, 4.433, 18.748], [7.96, 10.095, 17.343], [4.752, 6.192, 18.522], [3.903, 10.133, 15.222], [5.565, 6.364, 14.066], [4.124, 4.279, 13.553], [9.404, 3.944, 13.679], [0.169, 1.902, 16.754], [0.839, 2.523, 12.57], [8.196, 4.951, 16.847], [1.122, 8.176, 17.896], [3.429, 8.09, 14.099], [10.094, 3.199, 18.464], [6.108, 9.835, 18.83], [0.988, 9.451, 19.973], [3.224, 4.558, 20.29], [1.001, 4.07, 14.807], [3.518, 3.796, 17.722], [6.264, 6.572, 16.469], [10.307, 6.67, 16.641]]}, "structure_after_r2SCAN": {"cell_angstrom": [10.5, 10.5, 30.0], "elements": "O O O Si O Si Si Si O O O O O O Si O Si Si O O O O O O Si O Si O O Si Si Si O Si O O O Si Si O O O O O O O O Si O O O Si O Si O O O O O O Si O Si O Si O Si O Si O Si O O O O O O O Hf O O O O O O Hf Hf Hf O Hf O Hf O O Hf O O O O O O O O O O Hf O O Hf O O O O Hf O Hf Hf O O O O Hf O Hf O O Hf O O O Hf Hf O O Hf Hf Hf Hf O Hf Hf O O Hf Pb O O O O Ac Pb O O O Ac O O Ac O O Ac Ac Ac", "tags": "1010001111111110011110001100010101011111001110111010111000000010011100001121121121221222111112221212112112221122111122222121122111112122222122211111111111111111111", "positions_angstrom": [[2.567, 7.484, 12.02], [4.009, 0.845, 5.795], [2.014, 0.548, 11.077], [4.506, 9.771, 5.91], [3.148, 3.468, 6.262], [2.521, 4.906, 6.858], [3.212, 5.025, 9.816], [9.301, 2.925, 9.31], [7.349, 9.928, 11.964], [9.171, 6.137, 14.227], [4.503, 9.779, 12.083], [9.871, 0.395, 11.673], [1.801, 5.524, 10.359], [9.406, 8.564, 12.875], [4.19, 0.817, 15.847], [4.399, 2.02, 8.155], [7.486, 9.611, 6.101], [4.536, 2.513, 9.666], [5.979, 7.742, 11.445], [4.536, 1.336, 10.733], [3.136, 2.105, 15.604], [7.993, 0.663, 5.96], [10.472, 0.589, 6.344], [8.596, 8.468, 5.687], [5.933, 9.369, 11.37], [7.062, 5.659, 10.159], [9.773, 7.464, 6.243], [3.448, 8.718, 5.198], [9.188, 4.302, 8.372], [3.531, 0.607, 11.76], [3.411, 1.947, 6.857], [6.91, 4.134, 10.675], [0.634, 7.739, 5.353], [0.626, 1.414, 11.327], [2.069, 1.305, 7.515], [3.32, 1.354, 13.128], [0.148, 6.399, 12.119], [8.931, 9.549, 11.677], [10.136, 7.204, 13.464], [8.335, 3.319, 10.596], [2.666, 6.396, 6.15], [0.243, 10.16, 8.74], [9.022, 8.843, 10.193], [3.308, 3.451, 10.154], [0.815, 7.544, 14.528], [9.349, 5.873, 6.17], [5.875, 9.822, 9.823], [1.397, 6.881, 11.167], [0.937, 7.946, 10.038], [8.902, 1.745, 8.238], [5.93, 3.312, 9.711], [9.834, 4.478, 6.884], [4.454, 5.791, 10.508], [5.649, 4.611, 13.633], [0.147, 2.367, 10.054], [1.863, 9.152, 7.039], [10.144, 7.732, 7.819], [6.03, 9.548, 5.328], [9.42, 3.087, 6.078], [0.948, 4.583, 7.032], [9.185, 1.55, 6.638], [3.348, 5.159, 8.216], [5.787, 6.658, 10.254], [7.209, 9.273, 7.664], [2.166, 7.961, 5.924], [6.793, 3.83, 14.539], [10.295, 8.649, 9.175], [6.398, 4.251, 12.189], [1.078, 0.036, 7.4], [4.611, 9.432, 7.507], [5.838, 8.989, 8.462], [5.655, 7.423, 8.85], [7.058, 2.486, 18.471], [5.408, 4.003, 16.737], [1.673, 3.811, 24.844], [9.856, 0.106, 18.638], [3.294, 8.924, 19.085], [4.112, 0.302, 24.894], [2.989, 7.108, 18.217], [8.361, 3.08, 20.658], [1.708, 2.064, 22.887], [3.778, 7.006, 16.427], [1.672, 0.311, 24.84], [6.925, 7.305, 24.845], [9.814, 5.413, 19.561], [5.55, 3.805, 23.371], [0.302, 3.808, 23.368], [8.218, 5.554, 24.468], [2.942, 6.681, 20.401], [9.606, 1.499, 20.125], [1.83, 5.289, 18.342], [2.486, 2.98, 13.921], [0.219, 6.954, 21.274], [4.115, 3.804, 24.895], [5.55, 0.303, 23.372], [9.363, 0.307, 24.896], [8.307, 7.682, 17.025], [1.71, 9.056, 22.886], [4.034, 0.831, 17.49], [9.366, 3.806, 24.894], [7.214, 5.479, 19.774], [5.642, 3.877, 21.325], [9.681, 2.059, 23.078], [4.588, 2.13, 19.781], [0.848, 3.493, 21.137], [8.216, 9.054, 24.47], [9.686, 9.059, 23.081], [4.433, 2.054, 23.081], [4.308, 0.075, 19.258], [0.22, 0.47, 21.337], [6.96, 5.556, 22.885], [9.684, 5.556, 23.075], [8.456, 8.074, 20.405], [6.904, 2.746, 16.288], [5.716, 7.404, 21.234], [2.742, 2.388, 21.122], [8.215, 2.056, 24.471], [4.435, 9.053, 23.078], [6.961, 9.05, 22.887], [6.925, 3.808, 24.841], [1.674, 7.304, 24.838], [6.852, 9.173, 20.731], [1.711, 5.552, 22.882], [1.373, 5.362, 20.37], [2.424, 0.879, 19.962], [4.435, 5.554, 23.078], [0.299, 0.309, 23.371], [5.744, 1.274, 15.65], [8.78, 2.157, 15.623], [5.441, 0.25, 21.221], [4.847, 5.667, 20.548], [6.513, 2.142, 20.585], [9.366, 7.304, 24.891], [7.884, 0.497, 20.558], [0.302, 7.305, 23.366], [5.553, 7.303, 23.371], [2.966, 5.553, 24.467], [2.965, 2.055, 24.47], [4.115, 7.303, 24.895], [8.634, 6.237, 20.962], [2.966, 9.052, 24.469], [6.958, 2.054, 22.888], [6.922, 0.304, 24.841], [8.416, 4.067, 18.801], [7.949, 9.774, 17.369], [4.705, 5.818, 18.625], [3.811, 9.929, 15.208], [5.565, 6.144, 14.134], [4.096, 4.086, 13.585], [9.326, 3.728, 13.743], [0.099, 1.575, 16.768], [0.832, 2.429, 12.595], [8.192, 4.616, 16.906], [1.115, 7.807, 17.976], [3.433, 7.846, 14.151], [10.051, 2.817, 18.537], [6.088, 9.492, 18.908], [0.973, 9.065, 20.07], [3.178, 4.191, 20.422], [0.955, 3.882, 14.92], [3.503, 3.469, 17.827], [6.243, 6.276, 16.573], [10.317, 6.35, 16.618]]}, "run_times": ["melt and quench of 2 cells with the learned potential PET-MAD, 64 runs (163 atoms): 2,033 to 6,212 s each on 4 vCPUs (AMD EPYC, Intel Xeon).", "r²SCAN relaxation, 128 runs (163 atoms): 341 to 1,994 s each on 16 vCPUs (AMD EPYC, Intel Xeon).", "HSE06 single point, 4 runs (163 atoms): 802 to 1,280 s each on 16 vCPUs (AMD EPYC, Intel Xeon)."]}